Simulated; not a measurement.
{"formula": "MgMn2S4", "space_group": "P2/m", "property": "altermagnetism and spin splitting", "method": {"name": "r²SCAN", "program": "dft", "known_error": "Its classing of a given order agreed with a second analysis for all 137 antiferromagnets in our tests, so it is as sure as the calculated order and structure."}, "notes": ["These values belong to the calculated collinear order, which may well not be the real one, and another order would have others.", "The remaining notes are on the crystal's structure and ground state.", "r²SCAN can choose the wrong magnetic order, or give one to a crystal that really has none."], "caution": "The crystal's structure or ground state is in some doubt; see the notes after the results.", "structure": {"cell": {"a": 6.032, "b": 3.404, "c": 6.355, "beta": 91.74}, "sites": [["Mg", "1a", 0, 0, 0], ["Mn", "1d", 0.5, 0, 0], ["Mn", "1f", 0, 0.5, 0.5], ["S", "2m", 0.205, 0, 0.6659], ["S", "2n", 0.2886, 0.5, 0.1598]], "relaxed_in": "r²SCAN", "starting_structure": "a calculated one from the Materials Project"}, "values": {"is_altermagnet": false, "largest_spin_moment_within_a_sphere_μB": 3.64}, "ground_state": {"method": "r²SCAN", "program": "dft", "energy_above_hull_meV_per_atom": 77, "magnetic_order": "antiferromagnetic"}, "notes_on_the_results": {"notes": ["In the calculated order, spins are opposed in all of the Mn1–Mn1 pairs at 3.40 Å and in all of the Mn2–Mn2 pairs at 3.40 Å. An element's sites are numbered as they come in the structure. The real crystal's pattern can be another.", "It isn't an altermagnet, since a translation takes one spin's atoms to the other's, which makes the two spins' bands the same at every k-point. None of the orders that were searched is one.", "The remaining notes are on the crystal's structure and ground state.", "Another structure of this formula, one from the Materials Project in space group Imma, lies 35 meV per atom below the crystal.", "In its magnetic order, a distortion shifts atoms by up to 0.01 Å, which is averaged out in the structure that is given.", "Without a U, the gap in r²SCAN of a compound with moments on an open d shell can be several times too narrow."]}}